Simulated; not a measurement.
{"formula": "Hf2TiTe4", "space_group": "C2/m", "property": "band gap", "method": {"name": "HSE06, without phonons or spin–orbit coupling", "program": "dft", "known_error": "In our tests HSE06 left no gap in two magnets that are measured to have one of about 1 eV or more."}, "notes": ["The calculation keeps the crystal's symmetry, so it could miss a gap that needs orbitals or charges to order, or atoms to pair.", "The remaining notes are on the crystal's structure and ground state.", "r²SCAN+rVV10 can give a metal moments that are too large, or that the real one lacks, and can choose the wrong order."], "values": {"band_gap_eV": 0.0}, "structure": {"cell": {"a": 14.995, "b": 3.871, "c": 6.999, "beta": 116.77}, "sites": [["Hf", "4i", 0.2518, 0, 0.2913], ["Ti", "2a", 0, 0, 0], ["Te", "4i", 0.106, 0, 0.4452], ["Te", "4i", 0.369, 0, 0.0384]], "relaxed_in": "r²SCAN+rVV10", "starting_structure": "a calculated one from the Alexandria database"}, "ground_state": {"method": "r²SCAN+rVV10", "program": "dft", "energy_above_hull_meV_per_atom": 6, "band_gap_eV": 0.0, "band_gap_with_spin_orbit_eV": 0.0, "magnetic_order": "antiferromagnetic"}, "run_times": {"this_property": ["HSE06 single point with band energies, 2 runs (14 atoms, 48 k-points, bands at 9 k-points, spin-polarised): 90 s each on 32 vCPUs (AMD EPYC).", "PBEsol+U single point, 2 runs (14 atoms, 12 k-points, spin-polarised): 13 to 15 s each on 4 vCPUs.", "PBEsol+U search for the lowest filling of the orbitals (14 atoms, 12 k-points, spin-polarised, light settings): 2.5 min on 4 vCPUs (Intel Xeon).", "Together these used 1.8 vCPU-hours."]}}